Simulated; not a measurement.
{"formula": "Fe2PtO6", "space_group": "Pnnm", "property": "relaxed structure and formation energy", "method": {"name": "r²SCAN+U (U = 2.5 eV on Fe)", "program": "our DFT code", "known_error": "On oxides and halides with a U in our tests, it missed measured formation enthalpies by 0.03 eV per atom and volumes by 1% on average. Its competing phases and elements may have used one too. Put on one zero, their energies agreed within 0.13 meV per atom in nine of ten, but about one magnetic run in fifty ended in another state."}, "notes": ["A learned potential took the relaxation's first steps, and DFT finished it. No distortion of lower symmetry was looked for, except any that an order of spins or orbitals brings, so the crystal may be unstable against one.", "The values with spin–orbit coupling rest on a further run, with no atom moved and the spins started along c. All the others leave it out. In our tests on six compounds, our DFT code and VASP differed by 0.01 eV per atom on average in the coupling's effect on the formation energy.", "The hull is built from a list of measured and predicted phases of these elements, in the same method. Most of those were relaxed by a learned potential and then loosely by DFT, which in a few left the potential's cell as it was.", "The energies of the metals with a U, and of O₂, F₂ and Cl₂, each have a shift that is fitted to measured formation enthalpies.", "A label such as O1 counts that element's sites, in the structure's order.", "The formation energy is relative to Fe's fitted energy, fcc Pt and O₂'s fitted energy.", "Our list of phases has no other structure of this formula, so none was compared.", "r²SCAN+U can choose the wrong magnetic order, or give one to a crystal that really has none."], "caution": "Some of these results are doubtful; see the notes after them.", "values": {"formation_energy_eV_per_atom": -1.067, "energy_above_hull_meV_per_atom": 120, "band_gap_eV": 0.0, "states_at_fermi_level_per_eV_per_atom": 0.32, "unenhanced_sommerfeld_coefficient_mJ_per_K2_per_mol_of_atoms": 0.77, "density_g_per_cm3": 6.89, "volume_Å3_per_atom": 10.79, "magnetic_order": "antiferromagnetic", "kind_of_order_is_decided_in_this_method": true, "net_moment_μB_per_formula_unit": 0.0, "formation_energy_with_spin_orbit_eV_per_atom": -1.082, "band_gap_with_spin_orbit_eV": 0.0, "states_at_fermi_level_with_spin_orbit_per_eV_per_atom": 0.31, "dimensions_of_bonding": 3, "is_polar": false, "nearest_neighbours_Å": {"Fe–O": 1.89, "Pt–O": 1.96}, "neighbours": {"Fe": "6 O (2 at 1.89, 2 at 2.01 and 2 at 2.04 Å) [FeO₆ octahedron, angles 76 to 100°]", "Pt": "6 O (2 at 1.96 and 4 at 1.97 Å) [PtO₆ octahedron, angles 82 to 98°]", "O1": "1 Pt at 1.96 Å and 2 Fe at 2.01 Å", "O2": "2 Fe at 1.89 and 2.04 Å and 1 Pt at 1.97 Å"}, "shortest_distances_of_other_pairs_Å": {"Fe–Pt": 3.03, "Fe–Fe": 3.17}, "lowest_mixture_of_other_formulas": [{"formula": "Fe2O3", "space_group": "R-3c", "share_of_atoms": 0.556, "formation_energy_eV_per_atom": -1.703, "structure_is_from": "the Materials Project"}, {"formula": "PtO2", "space_group": "Pnnm", "share_of_atoms": 0.333, "formation_energy_eV_per_atom": -0.724, "structure_is_from": "the Materials Project"}, {"formula": "O2", "share_of_atoms": 0.111}], "energy_above_that_mixture_meV_per_atom": 120}, "structure": {"cell": {"a": 4.49, "b": 5.178, "c": 8.356}, "sites": [["Fe", "4e", 0, 0, 0.1894], ["Pt", "2c", 0, 0.5, 0], ["O", "4g", 0.2014, 0.1634, 0], ["O", "8h", 0.2432, 0.6695, 0.166]], "relaxed_in": "r²SCAN+U (U = 2.5 eV on Fe)", "before_relaxation": {"source": "a calculated one from the Alexandria database", "space_group": "Pnnm", "cell": {"a": 4.624, "b": 5.273, "c": 8.483}, "sites": [["Fe", "4e", 0, 0, 0.1886], ["Pt", "2c", 0, 0.5, 0], ["O", "4g", 0.201, 0.166, 0], ["O", "8h", 0.2323, 0.669, 0.1659]]}}, "notes_on_the_results": {"notes": ["The states at the Fermi level are averaged over about 0.1 eV. Its bands overlap so little that this average may be what gives it most of them, so they and the Sommerfeld coefficient are only rough.", "Through its 6 O, Fe shares edges with 1 Fe and 2 Pt, and corners with 4 Fe (Fe–O–Fe 131°) and 2 Pt. Through its 6 O, Pt shares edges with 4 Fe, and corners with 4 Fe.", "The relaxed crystal is itself among the listed phases, one from Alexandria.", "Occupations of the d shells' natural orbitals, out of 1 for each spin, with U = 2.5 eV on Fe: Fe, majority 0.99 × 3, 0.98, 0.88 and minority 0.31, 0.27, 0.17, 0.10, 0.09.", "The electrons with a U may settle in several states, and this is the lowest that a search found in this cell.", "Any gap is under 0.05 eV, as the valence and conduction bands touch or nearly do.", "The crystal comes out as a metal with its U, which suits insulators: a U favours moments, and an order of charges or orbitals that would open a gap can be missed."]}, "run_times": {"relaxation_and_ground_state": ["The learned potential PET-OMat, first guess at the structure, which DFT may not use (18 atoms): 11 s on 4 vCPUs (AMD EPYC).", "Our DFT code, r²SCAN+U single point (18 atoms, 48 k-points, spin-polarised): 43 s on 4 vCPUs (AMD EPYC).", "Our DFT code, r²SCAN+U search for the lowest filling of the orbitals, 4 runs (18 atoms, 18 k-points, spin-polarised, light settings): 36 to 77 s each on 4 vCPUs (AMD EPYC), summing to 3.8 min.", "Our DFT code, r²SCAN+U single point, 20 runs (18 atoms): from 17 s (108 k-points, light settings) to 82 s (48 k-points, spin-polarised) on 4 vCPUs (AMD EPYC), summing to 13 min.", "Our DFT code, r²SCAN+U single point, 26 runs (spin-polarised): from 9 s (18 atoms, 108 k-points, light settings) to 93 s (36 atoms, 224 k-points) on 16 vCPUs (AMD EPYC), summing to 11 min.", "Our DFT code, r²SCAN+U relaxation, 8 runs (spin-polarised): from 33 s (18 atoms, 180 k-points, 9 steps) to 87 s (36 atoms, 90 k-points, 8 steps) on 16 vCPUs (AMD EPYC), summing to 7.5 min.", "Our DFT code, r²SCAN+U single point with band energies (18 atoms, 448 k-points, bands at 214 k-points, spin-polarised): 69 s on 16 vCPUs (AMD EPYC).", "Our DFT code, r²SCAN+U single point with density of states (18 atoms, 108 k-points, 864-point k-mesh for the density of states, spin-polarised): 62 s on 16 vCPUs (AMD EPYC).", "Our DFT code, r²SCAN+U+SOC single point with density of states (18 atoms, 108 k-points, 864-point k-mesh for the density of states): 7.1 min on 16 vCPUs (AMD EPYC).", "Together these used 8.5 vCPU-hours."]}}